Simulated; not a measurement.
{"formula": "Mg2Pd9Sn", "space_group": "P4/mmm", "property": "band gap", "method": {"name": "HSE06, without phonons or spin–orbit coupling", "program": "dft", "known_error": "In our tests HSE06 closed several narrow gaps, of up to 0.3 eV, and an optical one of 0.75 eV. A zero can also be false where the real crystal has a lower symmetry."}, "structure": {"cell": {"a": 3.975, "c": 11.756}, "sites": [["Mg", "2g", 0, 0, 0.3357], ["Pd", "1c", 0.5, 0.5, 0], ["Pd", "2e", 0, 0.5, 0.5], ["Pd", "2h", 0.5, 0.5, 0.3353], ["Pd", "4i", 0, 0.5, 0.1692], ["Sn", "1a", 0, 0, 0]], "relaxed_in": "r²SCAN", "starting_structure": "a calculated one from the Alexandria database"}, "values": {"band_gap_eV": 0.0, "band_gap_with_spin_orbit_eV": null}, "ground_state": {"method": "r²SCAN", "program": "dft", "energy_above_hull_meV_per_atom": 15, "band_gap_eV": 0.0, "band_gap_with_spin_orbit_eV": 0.0, "magnetic_order": "none"}, "notes_on_the_results": {"notes": ["HSE06 with spin–orbit coupling wasn't run, since so plain a metal would have no gap with it either."]}, "run_times": {"this_property": ["HSE06 single point with band energies (12 atoms, 147 k-points, bands at 10 k-points): 25 s on 16 vCPUs (AMD EPYC)."]}}